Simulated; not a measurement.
{"formula": "TiFeRhGe", "space_group": "F-43m", "property": "magnetocrystalline anisotropy and orbital moments", "method": {"name": "r²SCAN with spin–orbit coupling, in the projected form, by second variation, summed by tetrahedra", "program": "dft", "known_error": "On 20 ferromagnetic metals in our tests, given their measured structures and orders, it had the measured easy direction for 16 and the anisotropy constant within a factor of two for 10, but another order can reverse its sign. r²SCAN has no unique form for spins that can tilt. On 60 random magnets with small cells, in the DFT code but with smearing, older PAW data and coarser k-meshes, the spin–orbit part in its multicollinear form, which we trust less, differed from the projected form's by a median of 21%, and had the other sign for 6. In the projected form, second variation came within 10% of self-consistent runs for 56 of the 58 of those that had both."}, "notes": ["The anisotropy is for 0 K, and includes the dipolar energy. We haven't tested the orbital moments against measurements.", "The remaining notes are on the crystal's structure and ground state.", "r²SCAN puts the magnetic metals Cr, Fe and Co too low in energy beside many of their compounds, so one that has been made can seem unstable, most of all where that element is among its competing phases.", "r²SCAN can give a metal moments that are too large, or that the real one lacks, and can choose the wrong order."], "caution": "The crystal's structure or ground state is in some doubt; see the notes after the results.", "structure": {"cell": {"a": 5.985}, "sites": [["Ti", "4a", 0, 0, 0], ["Fe", "4c", 0.25, 0.25, 0.25], ["Rh", "4d", 0.75, 0.75, 0.75], ["Ge", "4b", 0.5, 0.5, 0.5]], "relaxed_in": "r²SCAN", "starting_structure": "a calculated one from the Open Quantum Materials Database"}, "values": {"anisotropy_constant_MJ_per_m3": -0.42, "anisotropy_energy_meV_per_magnetic_atom": -0.14, "easy_plane_at_right_angles_to": "c", "direction_is_clear_of_the_k_point_error": true, "orbital_moments_μB": {"spins along c": {"Fe": 0.027, "Rh": 0.012}, "spins along a": {"Fe": 0.029, "Rh": 0.004}}}, "ground_state": {"method": "r²SCAN", "program": "dft", "energy_above_hull_meV_per_atom": 74, "magnetic_order": "antiferromagnetic"}, "notes_on_the_results": {"notes": ["In the calculated order, spins are opposed in 2/3 of the Fe–Fe pairs at 4.23 Å and in none at 5.98 Å. The real crystal's pattern can be another.", "Spin–orbit coupling is added to the collinear state by second variation. In r²SCAN the spin moments within atomic spheres are Fe ±1.97, Rh ±0.12 μB.", "The spins lie in the plane at right angles to c. Along c they cost 0.140 meV per magnetic atom more, so K = −0.42 MJ/m³, to within about 0.02 from the k-points and how they are summed. The order has less symmetry than the crystal, and this is for the domain whose spins are reversed by the shortest step along [011] and kept by that along [110].", "In meV per magnetic atom, the energy along a less that along c is made of −0.123 from spin–orbit coupling in second variation with smearing, −0.003 from removing the smearing and −0.014 from the dipolar fields between the atoms (without a sample's shape). Half the change in each element's spin–orbit energy is Ti +0.004, Fe −0.110, Rh −0.025, Ge +0.011. That splits what two elements cause together equally between them, and would add up to the first part if second order were exact.", "Orbital moments are means over a site's atoms, projected on orthogonalised (Löwdin) atomic orbitals, in second variation, and positive where parallel to the atom's spin.", "The dipolar part is summed over the spin density of the run without spin–orbit coupling. It leaves out each atom's field on itself, taking an atom to be all the points that lie nearest to it. With touching spheres as the atoms, it would be −0.013 meV per magnetic atom, in place of −0.014.", "In its projected form, r²SCAN sees the spin density only along the direction that is being tested, so a tilt of the spins away from that direction has no exchange field.", "The finest k-mesh has 3,456 points. The directions' energies are summed on it by tetrahedra, which have no smearing but converge more slowly with the k-mesh. The density, the spin and orbital moments and the elements' shares have a Gaussian smearing of 0.1 eV. The PAW data and the cutoff, of 561 eV, are the defaults of the DFT code.", "The remaining notes are on the crystal's structure and ground state.", "In its magnetic order, a distortion strains the crystal by up to 0.5%, which is averaged out in the structure that is given."]}, "run_times": {"this_property": ["r²SCAN single point (8 atoms, 432 k-points, spin-polarised): 39 s on 4 vCPUs (Intel Xeon).", "NumPy and SciPy, dipolar sum over the spin density: 6 s on 4 vCPUs (Intel Xeon).", "r²SCAN single point with force-theorem magnetic anisotropy, continued from the converged state (8 atoms, 432 k-points, 3,456-point k-mesh for the non-self-consistent bands, spin-polarised): 6.9 min on 4 vCPUs (Intel Xeon).", "Together these used 31 vCPU-minutes."]}}